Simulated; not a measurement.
{"formula": "Sc4SnSbN2", "space_group": "P-6m2", "property": "optical response and colour of a metal", "method": {"name": "r²SCAN", "program": "dft", "known_error": "In our tests on 21 metals, its reflectance near 633 nm missed the measured one by 4 percentage points in the median, but by 19 to 28 in copper, TiN and AuAl₂, and in an earlier test by 38 in VN."}, "notes": ["The spectrum is that of independent particles, without local fields or spin–orbit coupling. The free electrons' damping isn't calculated, but taken as 0.1 eV. The transitions between bands are smeared by 0.1 eV, and their lifetimes, which would smooth peaks and dips, are left out.", "The lowest plasmon is taken as the first energy at which ε₁ rises through zero with an ε₂ under 2, or under 5 if that zero is sharp. The strongest peak of energy loss can lie far higher. Over 8 eV ε₁ often grazes zero, so the plasmon can be many eV wide, and another zero could have counted. Its energy hasn't been tested against measurement."], "structure": {"cell": {"a": 3.318, "c": 14.183}, "sites": [["Sc", "2g", 0, 0, 0.3352], ["Sc", "2h", "1/3", "2/3", 0.1698], ["Sn", "1a", 0, 0, 0], ["Sb", "1d", "1/3", "2/3", 0.5], ["N", "2i", "2/3", "1/3", 0.2533]], "relaxed_in": "r²SCAN", "starting_structure": "a calculated one from the Open Quantum Materials Database"}, "values": {"unscreened_plasma_energy_of_free_electrons_eV": 4.24, "least_unscreened_plasma_energy_over_polarisations_eV": 2.11, "polarisation_of_plasmon_and_onset": "across c", "lowest_plasmon_eV": 13.88, "interband_onset_eV": null, "reflectance_percent": {"450 nm": 48, "550 nm": 53, "633 nm": 55, "650 nm": 56}, "permittivity_at_633_nm": {"ε1": -2.4, "ε2": 11}, "interband_ε2": {"0.5 eV": 36, "0.75 eV": 46, "1 eV": 52, "1.25 eV": 37, "1.5 eV": 14, "2 eV": 11, "3 eV": 8.7, "5 eV": 7.1}, "plasmonic_quality_−ε1/ε2_at_633_nm": 0.23, "colour_CIELAB": {"L*": 78, "a*": 0, "b*": 6, "C*": 6}, "sunlight_absorbed_by_an_opaque_piece_percent": 42, "daylight_through_a_10_nm_film_percent": 32, "width_of_hyperbolic_range_eV": 0.25, "absorption_of_a_small_sphere_in_water_um2_per_um3": {"400 to 700 nm": 20, "700 to 1350 nm": 4.7}, "mean_interband_ε2_from_800_to_2500_nm": 39}, "ground_state": {"method": "r²SCAN", "program": "dft", "energy_above_hull_meV_per_atom": 138, "magnetic_order": "none"}, "notes_on_the_results": {"notes": ["A reflectance is a flat surface's at normal incidence, and the colour is that of its mirror reflection in daylight. They and ε are means over polarisations. The film is free-standing, and the sunlight is AM1.5G. The sphere is far smaller than the wavelength, and a value for a range is a mean over photon energy.", "The crystal is so anisotropic that the film is calculated from the whole tensor of ε, and not from its mean. The film's value is the daylight that passes through flat grains which are much wider than the wavelength, averaged over all their orientations, for unpolarised light that falls face on. A single crystal 10 nm thick would pass 30 to 34%, depending on its orientation. A film whose grains are far smaller than its thickness would pass 33%, by Bruggeman's effective medium. We haven't tested either model of the grains against a measured film, and grains of a size between them can give a value outside both.", "The free electrons' plasma energy is 4.24 eV (5.0 across c and 2.1 along c). The plasmon is given for light polarised across c, where the crystal conducts best. That polarisation's ε₁ first rises through zero at 0.72 eV, but with an ε₂ of 60 that is too damped to count as a plasmon. The lowest zero that is sharp, or has little loss, is the plasmon at 13.88 eV.", "Up to 8 eV, the mean ε₂ of the transitions between bands has local peaks of 54 at 0.9 eV and 9.1 at 5.4 eV. For light polarised across c, the ε₂ of the transitions between bands is already over 1 at 0.3 eV, the lowest energy that is looked at, so no onset is given. A clear window, in which it stays under 1 just above the plasmon, is looked for only where the plasmon lies under 5 eV.", "At 633 nm, by axis, ε is −9.4 + 12i across c and 12 + 8.1i along c. Depending on the polarisation, it reflects 65% across c and 36% along c, a contrast of 30 points by the unrounded values.", "The absorption of a small sphere of it in water has no strong, clear peak between 0.5 and 5 eV, but rises to 57 μm² per μm³ by 5 eV. The sphere's plasmon needs ε₁ near −3.5 and a small ε₂.", "From 1.56 eV to 1.81 eV the crystal is hyperbolic: ε₁ is negative for one polarisation and positive for another, and in both larger in size than ε₂. The loss matters least at 1.67 eV, where ε is −17 + 13i across c and 8.3 + 6.4i along c. Its lower end is set by the positive ε₁, and just beyond it ε is 6.6 + 6.7i along c. Its upper end is set by the negative ε₁, and just beyond it ε is −12 + 12i across c."]}, "run_times": {"this_property": ["r²SCAN single point with independent-particle optics (8 atoms, 507 k-points, 104 bands, k·p interpolation between the k-points): 95 s on 4 vCPUs (Intel Xeon)."]}}